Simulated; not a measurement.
{"formula": "NaPrO2", "space_group": "I4_1/amd", "property": "point defect", "of": {"defect": "Na on Pr's site"}, "method": {"name": "HSE06 supercell at one k-point, with the atoms held where r²SCAN left them after a search in PBEsol, and corrected for its size", "program": "VASP 6.6.1, with our DFT code for the band gap and the permittivities, and pydefect 0.10.1 for the correction", "known_error": "This sort of defect wasn't checked systematically, but donors' levels deeper than 0.1 eV were 0.3 eV from measured ones on average, and anion vacancies' 0.5 eV; it binds localised holes less deeply than our study in r²SCAN, by up to 2 eV in the widest gaps."}, "notes": ["Charges from +2 to −2 were calculated, in a supercell of 64 atoms whose images lie 9.6 Å apart. There, at one mean-value k-point, away from Γ, VASP relaxed 15 defect structures with PBEsol, and then, with r²SCAN, the best at each charge that the defect held. A relaxation stops, often at its first step in the second functional, once it is predicted to gain under 4 meV more in the first or 8 meV in the second, and that gain is counted. One that runs out of steps may have up to 50 meV left. The size correction (after Kumagai and Oba) uses a static permittivity of 14 to 27 by axis.", "This Na has no valence electron left to give once the defect's charge is −2, so at 0 the further holes are on the host's atoms. Only the nearest neighbours are listed, so longer bonds may be left out.", "The remaining notes are on the crystal's structure and ground state.", "Pr is calculated as trivalent, with its 4f electrons held in the core, so their moment and levels are left out. Its PAW file is pslibrary's, regenerated with an added f projector that was set by agreement with VASP.", "Pr's filled 4f level can really lie above the anions' bands, and narrow the gap greatly.", "The gap in r²SCAN is usually too narrow, unless a real 4f level lies inside it."], "caution": "Some of these results are doubtful; see the notes after them.", "structure": {"origin_choice": 2, "cell": {"a": 4.784, "c": 11.135}, "sites": [["Na", "4a", 0, 0.75, 0.125], ["Pr", "4b", 0, 0.25, 0.375], ["O", "8e", 0, 0.25, 0.156]], "relaxed_in": "r²SCAN", "starting_structure": "a calculated one from the Materials Project"}, "values": {"host_band_gap_eV": 4.74, "stable_charges": [0, -2], "further_charges_may_be_stable": true, "transition_levels": [{"charges": "0/-2", "above_valence_band_eV": 1.01, "below_conduction_band_eV": 3.73}]}, "ground_state": {"method": "r²SCAN", "program": "our DFT code", "energy_above_hull_meV_per_atom": 0, "magnetic_order_without_4f_moments": "none"}, "notes_on_the_results": {"notes": ["VASP then ran HSE06 on four of the defect's structures and on the perfect cell, with the atoms held. Those are the states that were stable in r²SCAN or might become so, and the hybrid hasn't tested any other charge. The valence-band top is the perfect cell's highest level, moved by r²SCAN's step from its k-point to the true top, and the gap of 4.7 eV is HSE06's by our DFT code. The 4f electrons of Pr are held in the core, so any band edge, level or trapping that they would bring is left out.", "As the Fermi level rises through the gap, the defect's charge goes from 0 to −2. (0/−2) lies 1.01 eV above the valence-band top and 3.73 eV below the conduction-band bottom. It takes more than one electron at once, but there the charge −1 lies 0.02 eV higher, so near that a negative U isn't shown. No positive state was found to be stable in the gap.", "Counting from the valence-band top, the study from r²SCAN's energies, in the same gap, has (0/−1) unsettled at 0.23 eV; (−1/−2) at 1.47 eV. That study's energy at a charge of −1 isn't plain r²SCAN's, whose self-interaction tends to spread a carrier. The trapped hole's energy is taken from its orbital, as calculated in the same structure without that carrier.", "At a charge of −2, it has 6 O at 2.46 to 2.81 Å, where Pr had 6 O at 2.42 Å. At a charge of 0, it has 6 O at 2.29 to 2.47 Å, where Pr had 6 O at 2.42 Å, and lies 0.4 Å off the site, and 2 O atoms have moved 0.7 to 0.9 Å towards the defect's site, and two O have formed a bond of 1.55 Å.", "At a charge of 0, HSE06 leaves a force of 0.9 eV/Å, net of any in the perfect cell, on an atom, so that state might gain up to some tenths of an eV by relaxing. With self-interaction taken out, the study in r²SCAN traps a hole 1.47 eV from the valence-band top, at a charge of −1. Methods can differ by half an eV or more on such a carrier, even on one structure.", "A real Pr ion may take a hole itself, and turn tetravalent, so a state or level that has holes on other atoms may not be real. At a charge of +1, r²SCAN's own state would be stable. It is left out, since this method can't put a further hole's energy on the same footing as the trapped first one's, so the defect may well turn positive.", "HSE06 often makes so wide a gap too narrow, by a few tenths of an eV or, in the widest, by over 2 eV, so levels may lie further from one edge or both than is given, and one just inside the true gap may be missed.", "The remaining notes are on the crystal's structure and ground state.", "Learned potentials relaxed some other structures of this formula and put them higher, and DFT didn't calculate them, so one may still be lower."]}, "run_times": {"this_property": ["Our DFT code, r²SCAN single point (8 atoms, 75 k-points): 6 s on 4 vCPUs (Intel Xeon).", "Our DFT code, HSE06 single point with band energies (8 atoms, 75 k-points, bands at 2 k-points): 24 s on 16 vCPUs (AMD EPYC).", "Our DFT code, r²SCAN single point with band energies (8 atoms, 147 k-points, bands at 4 k-points): 8 s on 4 vCPUs (Intel Xeon).", "Our DFT code, r²SCAN DFPT Γ-point phonons, permittivity and Born charges with their ground state (8 atoms, 75 k-points, 144-point k-mesh for the field's response in a reduced basis, 384-point k-mesh for the sum of the electric susceptibility): 3.3 min on 4 vCPUs (AMD EPYC).", "pydefect, finite-size charge corrections, 25 runs: 2 to 5 s each on 4 vCPUs, summing to 67 s.", "Its runs, timed or not, include those on the perfect crystal, and the semilocal search for the defect's structures."]}}